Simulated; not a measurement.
{"formula": "Sb2Se3", "space_group": "C2/m", "property": "lattice thermal conductivity", "of": {"temperature_K": 300}, "method": {"name": "the phonons' Boltzmann equation with three-phonon, four-phonon and isotope scattering, and wave-like tunnelling between branches, on forces from r²SCAN+rVV10", "program": "The DFT code, phono3py 4.13 and FourPhonon 1.3, with our own scripts for the force constants", "known_error": "Our test against measurement left out runs that failed such a check."}, "notes": ["An element's sites are numbered in the order in which the structure lists them.", "Wavevectors q are in the reciprocal axes of the conventional cell.", "The values leave out spin–orbit coupling.", "The remaining notes are on the crystal's structure and ground state.", "Without spin–orbit coupling, a narrow gap in r²SCAN+rVV10 of a compound of Sb, Te, Hg or Tl can be too wide as well as too narrow."], "caution": "Some of these results are doubtful; see the notes after them.", "values": {"conductivity_W_per_m_K": null}, "structure": {"cell": {"a": 14.096, "b": 4, "c": 9.913, "beta": 96.68}, "sites": [["Sb", "4i", 0.1142, 0, 0.4524], ["Sb", "4i", 0.3044, 0, 0.8632], ["Se", "4i", 0.1245, 0, 0.9616], ["Se", "4i", 0.2761, 0, 0.3452], ["Se", "4i", 0.4689, 0, 0.7088]], "relaxed_in": "r²SCAN+rVV10", "starting_structure": "a guess, made by putting other elements into another crystal's structure, and relaxing or resizing it with learned potentials"}, "ground_state": {"method": "r²SCAN+rVV10", "program": "dft", "energy_above_hull_meV_per_atom": 16, "magnetic_order": "none"}, "notes_on_the_results": {"notes": ["The conductivity isn't settled, since much of the heat would pass by tunnelling between modes, which this method overestimates in a crystal of weakly bound layers, chains or molecules.", "The solution itself came to 1.01 W/(m K), as a mean over directions. That and the figures below may be far off, and count as no values. The force constants were fitted to the forces in 142 randomly displaced supercells, with Born charges found by perturbation theory with r²SCAN.", "By direction, the solution came to 0.55 W/(m K) along a, 1.58 along b and 0.92 along c, and its principal values are 0.53, 0.93 and 1.58. The lowest lies 7° from the normal to b and c. The lowest isn't settled, since much of it is tunnelling between modes, which this method overestimates across weakly bound layers or chains.", "The heat capacity is 1.45 MJ/(m³ K). In displacements as large as classical thermal motion's, the cubic forces are 20% of the harmonic ones. The strongest bonds set that figure, which says little of a loosely held atom. Over all the modes, most of which carry little heat, the phonons' widths are on average 7.0% of their frequencies. Four-phonon collisions make 10% of the scattering of those that carry the heat.", "Half of the heat is carried by phonons below 25 cm⁻¹, and nine tenths below 92, in a spectrum that reaches 210. Half is carried by free paths of over 20 nm, in modes that hold 0.70% of the heat capacity. Half is carried by phonons that are faster than 1.6 km/s, and half by those that live longer than 12 ps. These medians follow whichever modes still carry the heat, so more scattering can raise them.", "By frequency, in steps of 20 cm⁻¹ from zero, the shares of the heat are 35, 37, 11, 5, 4, 3 and 1%, with 4% above 140. By branch, counted from the lowest at each wavevector, the first 6 carry 30, 24, 21, 3, 2 and 2%, and the other 24 together 19%.", "These are the 8 modes with the largest shares of the heat on this mesh of 1,050 wavevectors, each with its number of equivalent wavevectors, its frequency, speed and lifetime, and their joint share: branch 3 at q = (1/5, 1/15, 0), ×4, 22 cm⁻¹, 3.3 km/s, 22 ps, 2.8%; branch 1 at q = (1/5, 0, 0), ×2, 6 cm⁻¹, 1.6 km/s, 170 ps, 2.7%; branch 3 at q = (0, 1/15, 0), ×2, 20 cm⁻¹, 3.5 km/s, 24 ps, 2.3%; branch 3 at q = (0, 0, 1/7), ×2, 13 cm⁻¹, 2.6 km/s, 45 ps, 1.9%; branch 3 at q = (1/5, 0, 0), ×2, 13 cm⁻¹, 2.8 km/s, 36 ps, 1.7%; branch 2 at q = (0, 1/15, 1/7), ×4, 13 cm⁻¹, 1.8 km/s, 41 ps, 1.6%; branch 3 at q = (0, 1/15, 1/7), ×4, 27 cm⁻¹, 3.4 km/s, 12 ps, 1.6%; branch 2 at q = (1/5, 0, 0), ×2, 8 cm⁻¹, 1.7 km/s, 93 ps, 1.6%. The modes nearest Γ also stand for the longer waves that the mesh misses, so their shares, and those of the lowest frequencies, depend on the mesh.", "It would be 9% higher without four-phonon scattering, the same with one isotope of each element, and the same by relaxation times, which treat every collision as resisting the flow. Tunnelling between modes gives 21% of it, or 0.22 W/(m K), which is left out of the shares of the heat above. Our own correction for the longest sound waves, which phono3py's mesh samples poorly, gives 10% of the conductivity. In grains of 100 nm, whose walls scatter every phonon, it is 0.82 W/(m K), or 81% as much. Of the heat in those grains, tunnelling aside, half is carried below 30 cm⁻¹ and nine tenths below 106, and the lowest three branches carry 67%. Tunnelling isn't calculated again for the mean values without four-phonon scattering, with one isotope of each element and in grains, but is held at 0.22 W/(m K).", "By the fitted force constants, the lowest optical mode at Γ is 43 cm⁻¹, with 65% of its kinetic energy on Sb (34% on Sb1 and 31% on Sb2) and 35% on Se (21% on Se2 and 11% on Se1); and the lowest mode of the waves that double the cell, at the zone-boundary point q = (1, 0, 0), is 19 cm⁻¹, moving the atoms mostly along b, with 61% of its kinetic energy on Sb (33% on Sb1 and 28% on Sb2) and 39% on Se (13% on Se1 and 13% on Se2). Under 40 cm⁻¹ the fit can be off by tens of cm⁻¹, and can hide a weak instability.", "At 300 K its phonons are strongly damped. Heat then also shifts their frequencies, which is left out, and can change the value by a third or more.", "A separate calculation of its harmonic spectrum, by frozen waves, found no imaginary mode at its own wavevectors.", "The remaining notes are on the crystal's structure and ground state.", "The crystal lies 16 meV per atom above another structure of this formula, a measured one (COD 1537807) in space group Pnma, whose strongest bonds, judged by their lengths, form chains."]}, "run_times": {"this_property": ["Drawing of randomly displaced supercells: 1 s on 4 vCPUs (AMD EPYC).", "r²SCAN+rVV10 single point, 146 runs: from 7 s (30 atoms, 2×2×2 k-mesh) to 49 s (50 atoms, 24 k-points) on 16 vCPUs, summing to 37 min.", "r²SCAN DFPT permittivity and Born charges with their ground state (10 atoms, 144 k-points, further k-points of its own for the field's response): 1.7 min on 16 vCPUs (AMD EPYC).", "phono3py and FourPhonon, phonon Boltzmann transport with three-phonon scattering and randomly sampled four-phonon processes, after a fit of force constants to given forces (10 atoms, 1,050 three-phonon q-points): 6.1 min on 16 vCPUs (AMD EPYC).", "Together these used 12 vCPU-hours."]}}